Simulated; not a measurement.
{"formula": "C7H5N", "space_group": "Pc", "property": "lattice thermal conductivity", "of": {"temperature_K": 600}, "method": {"name": "the phonons' Boltzmann equation with three-phonon, four-phonon and isotope scattering, and wave-like tunnelling between branches, on forces from r²SCAN+rVV10", "program": "The DFT code, phono3py 4.13 and FourPhonon 1.3, with our own scripts for the force constants", "known_error": "In our tests near 300 K, some in PBEsol, crystals that were too anharmonic for this method or had imaginary modes came out at 0.3 to 4 times the measured value."}, "notes": ["An element's sites are numbered in the order in which the structure lists them.", "Wavevectors q are in the reciprocal axes of the conventional cell.", "The remaining notes are on the crystal's structure and ground state.", "In a crystal of molecules, the gap in r²SCAN+rVV10 was typically 35 to 45% narrower than by G₀W₀ in our tests."], "caution": "Some of these results are doubtful; see the notes after them.", "structure": {"cell": {"a": 3.703, "b": 5.894, "c": 12.044, "beta": 95.31}, "sites": [["C", "2a", 0, 0.0143, 0], ["C", "2a", 0.1527, 0.1219, 0.5629], ["C", "2a", 0.3242, 0.2762, 0.6411], ["C", "2a", 0.3761, 0.2164, 0.7543], ["C", "2a", 0.4441, 0.4905, 0.6105], ["C", "2a", 0.6047, 0.3682, 0.1927], ["C", "2a", 0.6434, 0.4435, 0.3024], ["H", "2a", 0.2864, 0.0513, 0.7813], ["H", "2a", 0.4119, 0.4552, 0.024], ["H", "2a", 0.7017, 0.202, 0.1711], ["H", "2a", 0.7696, 0.337, 0.3687], ["H", "2a", 0.8536, 0.1363, 0.9468], ["N", "2a", 0.5318, 0.3518, 0.8329]], "relaxed_in": "r²SCAN+rVV10", "starting_structure": "a measured one from the Crystallography Open Database"}, "values": {"conductivity_W_per_m_K": null}, "ground_state": {"method": "r²SCAN+rVV10", "program": "dft", "energy_above_hull_meV_per_atom": 366, "magnetic_order": "none"}, "notes_on_the_results": {"notes": ["The conductivity isn't settled, since the calculation gives its phonons a mean width of 41.2% of their frequencies, counting none as over 100%, which is too wide for the method, whose limit is 8%. That width may be the method's error, since the crystal has stiff bonds, with phonons up to 3276 cm⁻¹, and where such bonds swing, as in a molecular ion, this method can overstate four-phonon scattering. Without four-phonon scattering, whose calculated rates are unsure once they are so high, the mean width would be 3.2%. The fitted force constants give no imaginary phonon.", "Much of the heat would pass by tunnelling between modes, which this method overestimates in a crystal of weakly bound layers, chains or molecules. The solution itself came to 2.95 W/(m K), as a mean over directions. That and the figures below may be far off, and count as no values. In our tests, crystals that were too anharmonic mostly came out at 0.4 to 0.9 times their measured conductivities, but CuI at 4 times. The force constants were fitted to the forces in 142 randomly displaced supercells, with Born charges found by perturbation theory with r²SCAN.", "By direction, the solution came to 1.06 W/(m K) along a, 4.26 along b and 3.38 along c, and its principal values are 0.88, 3.72 and 4.26. The lowest lies 15° from a. The lowest isn't settled, since much of it is tunnelling between modes, which this method overestimates across weakly bound layers or chains. The middle principal value, 3.72, may be too high, since 98% of it is tunnelling between modes, which this method overestimates across weakly bound chains or molecules.", "The heat capacity is 2.57 MJ/(m³ K). In displacements as large as classical thermal motion's, the cubic forces are 19% of the harmonic ones. The strongest bonds set that figure, which says little of a loosely held atom. Over all the modes, most of which carry little heat, the phonons' widths are on average 41.2% of their frequencies, and would be 3.2% without four-phonon scattering. Four-phonon collisions make 64% of the scattering of those that carry the heat.", "Half of the heat is carried by phonons below 43 cm⁻¹, and nine tenths below 114, in a spectrum that reaches 3276 and whose widest gap runs from 2157 to 3124. Half is carried by free paths of over 0.87 nm, in modes that hold 0.76% of the heat capacity. Half is carried by phonons that are faster than 1.9 km/s, and half by those that live longer than 0.48 ps. These medians follow whichever modes still carry the heat, so more scattering can raise them.", "By frequency, in steps of 20 cm⁻¹ from zero, the shares of the heat are 13, 31, 25, 10, 6, 5, 3, 0, 0 and 2%, with 4% above 200. By branch, counted from the lowest at each wavevector, the first 6 carry 27, 25, 16, 8, 3 and 3%, and the other 72 together 18%.", "These are the 8 modes with the largest shares of the heat on this mesh of 231 wavevectors, each with its number of equivalent wavevectors, its frequency, speed and lifetime, and their joint share: branch 3 at q = (1/11, 0, 0), ×2, 29 cm⁻¹, 3.3 km/s, 1.6 ps, 5.8%; branch 2 at q = (1/11, 0, 0), ×2, 19 cm⁻¹, 2.6 km/s, 2.4 ps, 5.3%; branch 1 at q = (1/11, 0, 0), ×2, 17 cm⁻¹, 3.0 km/s, 1.5 ps, 4.6%; branch 2 at q = (1/11, 1/7, 0), ×4, 28 cm⁻¹, 2.3 km/s, 1.2 ps, 3.7%; branch 1 at q = (0, 1/7, 0), ×2, 16 cm⁻¹, 1.8 km/s, 2.9 ps, 3.1%; branch 1 at q = (1/11, 1/7, 0), ×4, 21 cm⁻¹, 2.0 km/s, 1.1 ps, 2.6%; branch 2 at q = (0, 1/7, 0), ×2, 23 cm⁻¹, 2.6 km/s, 1.1 ps, 2.5%; branch 4 at q = (0, 0, 1/3), ×2, 44 cm⁻¹, 3.4 km/s, 0.52 ps, 2.5%. The modes nearest Γ also stand for the longer waves that the mesh misses, so their shares, and those of the lowest frequencies, depend on the mesh. The four-phonon rates are sampled at random, so the lifetime and share of a mode that is scattered mostly that way can be far off.", "It would be 9% higher without four-phonon scattering, the same with one isotope of each element, and the same by relaxation times. Tunnelling between modes gives 98% of it, or 2.9 W/(m K), which is left out of the shares of the heat above. In grains of 100 nm, whose walls scatter every phonon, it is 2.95 W/(m K), or 100% as much. That includes 2.9 W/(m K) of tunnelling, which was calculated again with the walls' scattering added to the modes' widths. Of the heat in those grains, tunnelling aside, half is carried below 43 cm⁻¹ and nine tenths below 116, and the lowest three branches carry 67%. Tunnelling isn't calculated again for the mean values without four-phonon scattering and with one isotope of each element, but is held at 2.9 W/(m K).", "By the fitted force constants, the lowest optical mode at Γ is 46 cm⁻¹, moving the atoms mostly along a, with 86% of its kinetic energy on C (16% on C5 and 15% on C6); and the lowest mode of the waves that double the cell, at q = (0, 0, 1/2), is 23 cm⁻¹, moving the atoms mostly along a, with 77% of its kinetic energy on C (13% on C7 and 12% on C4) and 18% on N. Under 40 cm⁻¹ the fit can be off by tens of cm⁻¹, and can hide a weak instability. A mode can be low because its atoms are heavy, so these shares needn't show which atom is held most loosely.", "At 600 K its phonons are strongly damped. Heat then also shifts their frequencies, which is left out, and can change the value by a third or more. The widths and the four-phonon share may be too high, and the conductivity too low, since the crystal has stiff bonds, with phonons up to 3276 cm⁻¹, and where such bonds swing, as in a molecular ion, this method can overstate four-phonon scattering. Hydrogen's zero-point motion is large, and its effect on the force constants is left out. In our test, r²SCAN gave LiH 1.5 times its measured conductivity, and NaH 3 times a pressed pellet's.", "In its harmonic spectrum, by frozen waves, a mode at Γ or on the zone's boundary is too soft, beside the calculation's noise, to be sure of its frequency or that it's real.", "The remaining notes are on the crystal's structure and ground state.", "Its volume ends 6% smaller than in the measured structure from which it began. The calculation leaves out thermal and zero-point expansion."]}, "run_times": {"this_property": ["Drawing of randomly displaced supercells: 6 s on 4 vCPUs (AMD EPYC).", "r²SCAN+rVV10 single point, 146 runs: from 3 s (104 atoms, 2 k-points) to 14 s (130 atoms, 4 k-points) on 16 vCPUs, summing to 16 min.", "r²SCAN DFPT permittivity and Born charges with their ground state (26 atoms, 36 k-points, further k-points of its own for the field's response): 10 s on 16 vCPUs (AMD EPYC).", "phono3py and FourPhonon, phonon Boltzmann transport with three-phonon scattering and randomly sampled four-phonon processes, after a fit of force constants to given forces (26 atoms, 231 three-phonon q-points): 24 min on 16 vCPUs (AMD EPYC).", "Together these used 11 vCPU-hours."]}}